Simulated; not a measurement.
{"formula": "Sr3Pt3Ga8", "space_group": "Immm", "property": "relaxed structure and formation energy", "method": {"name": "r²SCAN", "program": "our DFT code", "known_error": "On alloys and other crystals with few anions or none in our tests, it missed measured formation enthalpies by 0.05 eV per atom and volumes by 1.5% on average. Its competing phases and elements may have used any of our builds. Put on one zero, their energies agreed within 0.13 meV per atom in nine of ten, but about one magnetic run in fifty ended in another state."}, "notes": ["A learned potential took the relaxation's first steps, and DFT finished it. No distortion of lower symmetry was looked for, except any that an order of spins or orbitals brings, so the crystal may be unstable against one.", "The values with spin–orbit coupling rest on a further run, with no atom moved. All the others leave it out. In our tests on six compounds, our DFT code and VASP differed by 0.01 eV per atom on average in the coupling's effect on the formation energy.", "The hull is built from a list of measured and predicted phases of these elements, in the same method. Most of those were relaxed by a learned potential and then loosely by DFT, which in a few left the potential's cell as it was.", "In our tests the cohesive energies of 22 transition metals missed by 0.4 eV per atom on average, and a compound carries its elements' errors in proportion.", "The states at the Fermi level are averaged over about 0.1 eV.", "A label such as Sr1 counts that element's sites, in the structure's order.", "The formation energy is relative to fcc Sr (ferromagnetic in r²SCAN, unlike the real metal; the moments lower that metal by about 8 meV per Sr atom), fcc Pt and α-Ga.", "Our list of phases has no other structure of this formula, so none was compared."], "structure": {"cell": {"a": 4.364, "b": 10.405, "c": 12.603}, "sites": [["Sr", "2a", 0, 0, 0], ["Sr", "4i", 0, 0, 0.3287], ["Pt", "2d", 0.5, 0, 0.5], ["Pt", "4h", 0, 0.2537, 0.5], ["Ga", "8l", 0, 0.287, 0.1136], ["Ga", "8l", 0, 0.3543, 0.3186]], "relaxed_in": "r²SCAN", "before_relaxation": {"source": "a calculated one from the Alexandria database", "space_group": "Immm", "cell": {"a": 4.422, "b": 10.444, "c": 12.756}, "sites": [["Sr", "2a", 0, 0, 0], ["Sr", "4i", 0, 0, 0.3301], ["Pt", "2d", 0.5, 0, 0.5], ["Pt", "4h", 0, 0.2559, 0.5], ["Ga", "8l", 0, 0.2868, 0.1129], ["Ga", "8l", 0, 0.3555, 0.3176]]}}, "values": {"formation_energy_eV_per_atom": -0.686, "energy_above_hull_meV_per_atom": 97, "cohesive_energy_eV_per_atom": 3.91, "band_gap_eV": 0.0, "states_at_fermi_level_per_eV_per_atom": 0.23, "unenhanced_sommerfeld_coefficient_mJ_per_K2_per_mol_of_atoms": 0.54, "density_g_per_cm3": 8.16, "volume_Å3_per_atom": 20.44, "magnetic_order": "none", "formation_energy_with_spin_orbit_eV_per_atom": -0.67, "band_gap_with_spin_orbit_eV": 0.0, "states_at_fermi_level_with_spin_orbit_per_eV_per_atom": 0.24, "dimensions_of_bonding": 3, "is_polar": false, "nearest_neighbours_Å": {"Pt–Ga": 2.52, "Sr–Pt": 3.07, "Sr–Ga": 3.19}, "neighbours": {"Sr1": "12 Ga (4 at 3.31 and 8 at 3.51 Å), 4 Pt at 3.37 Å and 2 Sr at 4.14 Å", "Sr2": "4 Pt (2 at 3.07 and 2 at 3.41 Å), 8 Ga (4 at 3.19 and 4 at 3.24 Å) and 1 Sr at 4.14 Å [4 more Ga at 3.69 to 4.03 Å]", "Pt1": "4 Ga at 2.64 Å and 4 Sr at 3.07 Å", "Pt2": "6 Ga (2 at 2.52 and 4 at 2.64 Å), 4 Sr (2 at 3.37 and 2 at 3.41 Å) and 2 Pt at 3.42 Å", "Ga1": "3 Pt at 2.64 Å, 4 Ga (1 at 2.68, 2 at 2.77 and 1 at 2.86 Å) and 3 Sr (2 at 3.19 and 1 at 3.31 Å)", "Ga2": "1 Pt at 2.52 Å, 4 Ga (1 at 2.68, 2 at 2.77 and 1 at 3.03 Å) and 4 Sr (2 at 3.24 and 2 at 3.51 Å)"}, "lowest_mixture_of_other_formulas": [{"formula": "SrPtGa3", "space_group": "Cmcm", "share_of_atoms": 0.714, "formation_energy_eV_per_atom": -0.761, "structure_is_by_analogy": true}, {"formula": "SrPtGa2", "space_group": "Cmcm", "share_of_atoms": 0.286, "formation_energy_eV_per_atom": -0.835, "structure_is_by_analogy": true}], "energy_above_that_mixture_meV_per_atom": 97}, "notes_on_the_results": {"notes": ["No moments survive from a start with parallel spins.", "Its electrons could fill whole bands, but these overlap the next by at least 1.40 eV."]}, "run_times": {"relaxation_and_ground_state": ["The learned potential PET-MAD, first guess at the structure, which DFT may not use (14 atoms): 13 s on 4 vCPUs (AMD EPYC).", "Our DFT code, r²SCAN single point, 2 runs (14 atoms): 20 s (40 k-points, spin-polarised) and 20 s (135 k-points, light settings) on 4 vCPUs (Intel Xeon).", "Our DFT code, r²SCAN single point, 2 runs (14 atoms): 13 s (135 k-points, spin-polarised, light settings) and 16 s (324 k-points) on 16 vCPUs (Intel Xeon).", "Our DFT code, r²SCAN relaxation, 2 runs (14 atoms): 24 s (135 k-points, 7 steps) and 26 s (324 k-points, 4 steps) on 16 vCPUs (Intel Xeon).", "Our DFT code, r²SCAN single point with band energies (14 atoms, 160 k-points, bands at 135 k-points): 25 s on 16 vCPUs (Intel Xeon).", "Our DFT code, r²SCAN single point with density of states (14 atoms, 81 k-points, 648-point k-mesh for the density of states): 15 s on 16 vCPUs (Intel Xeon).", "Our DFT code, r²SCAN+SOC single point with density of states (14 atoms, 81 k-points, 648-point k-mesh for the density of states): 70 s on 16 vCPUs (Intel Xeon).", "Together these used 54 vCPU-minutes."]}}